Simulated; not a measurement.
{"material": "amorphous SiO₂/largely crystalline HfO₂ with an oxide layer of 50% Dy and 50% Sr", "family": "dipole layers between amorphous silica and largely crystalline hafnia", "design": {"dopant": "Dy", "codopant": "Sr", "share": 50}, "added_cations_1e14_per_cm2": {"Dy": 3.63, "Sr": 3.63}, "method": "Learned potentials made this structure. NEP89 quenched the two films, and PET-MAD relaxed them, and then, with every mass set to 25 u, melted the middle of the stack at 5000 K, held it at 3200 K for 4.5 ps, cooled it to 1400 K in 9 ps and then to 100 K, and relaxed it. r²SCAN in our DFT code at 500 eV (PAW, Γ point, dipole correction) then relaxed it for up to 12 steps, towards 0.12 eV/Å. Atoms tagged 0 stayed where the potentials put them, and those tagged 2 moved as one body. The undoped stacks' and crystalline oxides' values were calculated beforehand in our DFT code, with the same PAW files. A threshold shift is the vacuum step of a blank, which is the same stack with a layer of HfO₂, less this stack's. The learned potential is poor for open 4f shells, so it melted Y in place of Dy, and only the DFT relaxation tells the two apart. There Dy is trivalent, with its 4f electrons held in the core, so their levels are left out of the gap.", "check_against_measurements": "This method missed its check: for six elements, differences between mean shifts were 0.32 V off, where 0.25 was allowed and predicting no change gives 0.44. That supports a large change's direction, and not its size. The other quantities are unchecked. Measured with Dy alone, in other stacks: about −0.25 V from a 1 nm cap, of which an unknown share reached the interface (Van Elshocht et al., Journal of Vacuum Science and Technology B 27, 209, 2009). Measured with Sr alone, in other stacks: the most negative of five caps of unknown dose (Kirsch et al., Applied Physics Letters, 2008), whose shifts were 0.25 to 0.6 V in size (Sivasubramani et al., VLSI Symposium 2007).", "limits": "There is no silicon channel, gate metal or fixed charge, and the layer was put at the interface by hand. The potentials have no explicit long-range electrostatics. PET-MAD's energies favour large dipoles more than r²SCAN's do, so it probably exaggerates differences between layers. The slab's free faces can set its gap. The melt's height is fixed by an assumed volume for each oxide, which the added thickness mostly repeats.", "note": "This is one small glass. Its step scatters from glass to glass by 0.6 to 1.2 V, depending on the layer, so only the mean of many is a prediction. A state's shares are as our DFT code divides it among the atoms, and another division would give other shares.", "caution": "Some of these results are doubtful; see the notes after them.", "zero_of_the_shifts": "The blank only adds HfO₂ to HfO₂, which should shift nothing, yet its vacuum step lies 0.26 ± 0.05 V from that of the stack with no layer, for an unknown cause. So the zero of these shifts is unsure by about that much, and those from the blank were mostly more negative than the measured ones.", "threshold_shift_of_all_cells_V": {"mean": -0.905, "standard_error": 0.085, "cells": 127, "mean_from_the_stack_with_no_layer": -0.65}, "r2SCAN": {"vacuum_step_hafnia_less_silica_eV": -1.859, "slab_gap_eV": 3.384, "highest_filled_state_shares": {"O": 0.95, "Si": 0.02, "Hf": 0.0, "Dy": 0.01, "Sr": 0.02}, "lowest_empty_state_shares": {"O": 0.39, "Si": 0.0, "Hf": 0.61, "Dy": 0.0, "Sr": 0.0}, "threshold_shift_V": 0.001, "largest_force_left_eV_per_angstrom": 0.119, "dopants": {"Dy": {"effective_coordination_number": 5.13, "oxygen_bond_angstrom": 2.228, "share_of_its_oxygens_on_Si": 0.39, "share_of_its_oxygens_on_Hf": 0.72}, "Sr": {"effective_coordination_number": 5.18, "oxygen_bond_angstrom": 2.527, "share_of_its_oxygens_on_Si": 0.47, "share_of_its_oxygens_on_Hf": 0.53}}, "Si_O_Si_bridges": 43, "oxygens_on_one_Si": 10, "O_O_bonds": 0}, "structure_from_the_learned_potentials": {"cell_angstrom": [10.5, 10.5, 29.0], "elements": "O O Si O Si O O O O O Si Si O O O O O O O Si O O Si O O O O O Si O O O O Si O Si O Si O O Si O O O Si O O O Si O Si Si Si Si Si O O O O O O O O O Si Si Si Si O Si O Si Hf O O O Hf Hf O O O O O O Hf Hf O O O O O O O O O O O O O O O Hf Hf O O Hf Hf O O Hf Hf O O O Hf O O Hf Hf Hf O Hf O O O O O Hf O O Hf Hf O Hf O O O O Hf Hf O O Hf Hf Dy Sr O Sr Dy Dy O O O O O O O O Sr Sr O Dy", "tags": "000100110111100000111011001101010000010101100100101111111100111110000000112212212121222121111221222222112111122221221122112121122211211112121112111111111111111111", "positions_angstrom": [[3.497, 2.172, 6.146], [4.709, 10.22, 8.473], [0.591, 2.062, 8.508], [7.352, 2.514, 9.265], [2.102, 1.363, 6.156], [1.678, 7.81, 5.048], [0.97, 1.915, 10.038], [1.855, 4.635, 14.193], [9.574, 1.588, 8.164], [8.704, 0.591, 10.437], [5.833, 2.251, 9.745], [0.073, 5.457, 11.513], [2.017, 2.963, 12.156], [1.025, 2.388, 5.49], [9.637, 4.157, 6.239], [4.038, 8.484, 5.7], [7.383, 0.137, 8.115], [5.687, 0.768, 6.306], [5.077, 6.106, 10.113], [2.438, 4.426, 12.708], [10.16, 6.364, 10.267], [10.448, 8.305, 8.781], [4.775, 10.139, 10.118], [6.4, 3.531, 13.447], [1.365, 6.654, 7.428], [8.922, 6.267, 7.859], [7.666, 7.21, 9.631], [2.473, 7.728, 9.718], [2.509, 8.99, 5.806], [9.848, 9.462, 12.274], [2.26, 10.498, 5.28], [3.668, 10.465, 11.291], [4.19, 7.248, 8.076], [8.236, 1.189, 8.983], [9.948, 6.637, 5.513], [6.011, 10.142, 7.447], [7.526, 5.428, 5.819], [4.152, 7.353, 9.651], [5.747, 3.474, 6.22], [4.936, 8.554, 10.384], [4.978, 2.168, 6.76], [9.855, 5.972, 12.854], [10.237, 3.9, 11.242], [4.911, 2.234, 8.403], [9.001, 5.64, 6.367], [7.329, 5.092, 11.025], [5.216, 6.1, 6.18], [1.629, 1.094, 7.704], [0.618, 2.552, 11.469], [0.963, 3.523, 7.867], [5.126, 3.178, 12.554], [9.254, 7.126, 9.164], [6.036, 8.551, 14.536], [4.147, 0.111, 12.912], [6.693, 5.785, 9.75], [1.723, 5.564, 11.748], [5.252, 3.157, 10.927], [2.866, 10.088, 13.692], [6.573, 4.87, 8.273], [2.074, 9.091, 7.358], [6.6, 7.2, 13.817], [5.901, 0.746, 10.425], [8.134, 0.689, 13.23], [4.57, 1.707, 13.108], [9.135, 0.387, 12.032], [6.244, 4.941, 6.666], [4.938, 7.596, 6.708], [1.471, 7.997, 8.354], [6.199, 8.6, 6.98], [1.042, 6.544, 5.829], [1.518, 5.007, 5.546], [0.704, 3.779, 6.265], [9.602, 9.096, 19.785], [2.432, 2.071, 18.914], [6.275, 6.547, 22.137], [9.775, 4.024, 21.947], [6.254, 4.376, 19.72], [8.025, 5.432, 22.429], [8.021, 9.311, 23.883], [7.765, 8.268, 19.232], [6.275, 4.023, 21.945], [7.252, 9.221, 15.396], [2.775, 6.547, 22.139], [10.384, 7.234, 16.442], [4.524, 5.433, 22.429], [1.023, 0.184, 22.415], [8.028, 6.872, 23.949], [8.007, 5.264, 20.367], [9.774, 1.304, 22.129], [1.002, 10.071, 16.286], [1.061, 2.229, 16.425], [5.956, 5.568, 18.127], [4.414, 5.327, 20.281], [4.522, 9.312, 23.887], [4.525, 6.871, 23.952], [1.022, 4.751, 20.112], [6.272, 9.275, 21.934], [4.523, 4.058, 23.898], [9.775, 6.55, 22.127], [4.522, 1.616, 23.944], [9.775, 9.278, 21.932], [6.275, 8.022, 23.52], [4.116, 6.497, 18.35], [4.441, 10.497, 20.312], [2.775, 9.273, 21.933], [0.324, 6.069, 14.817], [9.573, 4.007, 19.77], [9.628, 10.304, 18.168], [0.974, 4.92, 16.418], [1.024, 5.432, 22.428], [9.775, 8.02, 23.514], [1.025, 4.058, 23.9], [1.024, 1.616, 23.946], [7.676, 2.969, 19.336], [2.775, 8.021, 23.52], [2.774, 1.299, 22.128], [8.966, 5.079, 15.112], [4.334, 1.276, 18.346], [9.775, 2.766, 23.527], [6.274, 2.765, 23.525], [10.045, 2.32, 18.687], [1.017, 0.75, 17.828], [8.023, 4.058, 23.902], [9.582, 5.037, 18.111], [2.773, 4.023, 21.944], [2.433, 7.235, 19.411], [4.751, 8.315, 15.48], [4.523, 0.183, 22.413], [1.02, 6.871, 23.949], [6.274, 1.299, 22.131], [8.177, 1.254, 18.398], [2.884, 3.782, 19.825], [8.024, 1.616, 23.948], [2.869, 9.131, 19.801], [1.047, 10.12, 20.095], [1.274, 7.702, 14.17], [10.339, 7.47, 19.142], [1.023, 9.311, 23.886], [0.975, 6.34, 17.963], [8.024, 0.186, 22.414], [8.04, 0.103, 20.325], [2.947, 10.19, 18.06], [6.295, 9.433, 19.794], [2.774, 2.765, 23.523], [9.728, 3.489, 16.491], [9.564, 9.646, 14.822], [4.04, 4.382, 12.827], [6.546, 1.267, 14.844], [2.684, 3.553, 16.12], [7.598, 5.421, 13.195], [5.47, 9.766, 13.404], [6.25, 0.384, 18.336], [2.997, 4.726, 18.083], [8.218, 1.864, 16.539], [4.324, 2.083, 16.584], [4.815, 8.207, 19.174], [10.362, 1.487, 12.35], [4.818, 2.875, 19.523], [8.03, 6.884, 17.236], [1.522, 8.747, 12.022], [2.746, 7.015, 16.95], [2.618, 8.792, 15.576]]}, "structure_after_r2SCAN": {"cell_angstrom": [10.5, 10.5, 29.0], "elements": "O O Si O Si O O O O O Si Si O O O O O O O Si O O Si O O O O O Si O O O O Si O Si O Si O O Si O O O Si O O O Si O Si Si Si Si Si O O O O O O O O O Si Si Si Si O Si O Si Hf O O O Hf Hf O O O O O O Hf Hf O O O O O O O O O O O O O O O Hf Hf O O Hf Hf O O Hf Hf O O O Hf O O Hf Hf Hf O Hf O O O O O Hf O O Hf Hf O Hf O O O O Hf Hf O O Hf Hf Dy Sr O Sr Dy Dy O O O O O O O O Sr Sr O Dy", "tags": "000100110111100000111011001101010000010101100100101111111100111110000000112212212121222121111221222222112111122221221122112121122211211112121112111111111111111111", "positions_angstrom": [[3.497, 2.172, 6.146], [4.709, 10.22, 8.473], [0.591, 2.062, 8.508], [7.329, 2.489, 9.337], [2.102, 1.363, 6.156], [1.678, 7.81, 5.048], [0.954, 1.962, 10.056], [1.578, 4.839, 14.243], [9.574, 1.588, 8.164], [8.64, 0.488, 10.372], [5.786, 2.253, 9.765], [-0.227, 5.385, 11.476], [1.664, 2.986, 12.372], [1.025, 2.388, 5.49], [9.637, 4.157, 6.239], [4.038, 8.484, 5.7], [7.383, 0.137, 8.115], [5.687, 0.768, 6.306], [5.063, 6.129, 10.112], [2.13, 4.486, 12.772], [10.037, 6.383, 10.258], [10.448, 8.305, 8.781], [4.688, 10.155, 10.106], [6.075, 3.561, 13.357], [1.365, 6.654, 7.428], [8.922, 6.267, 7.859], [7.598, 7.267, 9.559], [2.454, 7.712, 9.71], [2.509, 8.99, 5.806], [9.505, 9.329, 12.232], [2.26, 10.498, 5.28], [3.433, 10.476, 11.123], [4.19, 7.248, 8.076], [8.236, 1.189, 8.983], [9.948, 6.637, 5.513], [6.011, 10.142, 7.447], [7.526, 5.428, 5.819], [4.133, 7.371, 9.653], [5.747, 3.474, 6.22], [4.891, 8.581, 10.406], [4.978, 2.168, 6.76], [9.494, 5.9, 12.781], [9.993, 3.821, 11.175], [4.911, 2.234, 8.403], [9.001, 5.64, 6.367], [7.309, 5.112, 10.961], [5.216, 6.1, 6.18], [1.629, 1.094, 7.704], [0.411, 2.507, 11.478], [0.963, 3.523, 7.867], [4.805, 3.225, 12.45], [9.198, 7.168, 9.135], [5.478, 8.592, 14.487], [3.73, 0.174, 12.763], [6.667, 5.819, 9.704], [1.409, 5.548, 11.756], [5.092, 3.209, 10.85], [2.408, 10.186, 13.498], [6.573, 4.87, 8.273], [2.074, 9.091, 7.358], [6.057, 7.238, 13.794], [5.784, 0.769, 10.49], [7.848, 0.653, 13.096], [4.213, 1.752, 12.954], [8.919, 0.3, 11.976], [6.244, 4.941, 6.666], [4.938, 7.596, 6.708], [1.471, 7.997, 8.354], [6.199, 8.6, 6.98], [1.042, 6.544, 5.829], [1.518, 5.007, 5.546], [0.704, 3.779, 6.265], [8.758, 9.326, 19.595], [1.602, 2.349, 18.622], [5.402, 6.78, 21.959], [8.902, 4.256, 21.769], [5.403, 4.598, 19.558], [7.151, 5.664, 22.251], [7.147, 9.543, 23.705], [6.931, 8.491, 19.043], [5.401, 4.255, 21.767], [6.692, 9.258, 15.35], [1.901, 6.779, 21.96], [9.647, 7.384, 16.241], [3.65, 5.665, 22.251], [0.15, 0.417, 22.237], [7.154, 7.104, 23.771], [7.137, 5.503, 20.198], [8.9, 1.536, 21.951], [0.326, 10.209, 16.14], [0.191, 2.37, 16.247], [5.136, 5.763, 17.946], [3.57, 5.558, 20.117], [3.648, 9.544, 23.709], [3.651, 7.104, 23.774], [0.169, 4.993, 19.918], [5.398, 9.507, 21.755], [3.649, 4.29, 23.72], [8.901, 6.782, 21.949], [3.649, 1.848, 23.766], [8.901, 9.51, 21.753], [5.402, 8.254, 23.342], [3.321, 6.722, 18.15], [3.595, 10.721, 20.148], [1.901, 9.505, 21.755], [-0.178, 6.187, 14.724], [8.705, 4.245, 19.602], [8.802, 10.526, 17.973], [0.23, 5.048, 16.353], [0.15, 5.664, 22.25], [8.901, 8.252, 23.336], [0.152, 4.291, 23.722], [0.15, 1.848, 23.768], [6.818, 3.19, 19.202], [1.901, 8.253, 23.342], [1.9, 1.531, 21.95], [8.38, 5.272, 14.96], [3.543, 1.474, 18.219], [8.901, 2.998, 23.349], [5.4, 2.997, 23.347], [9.2, 2.55, 18.565], [0.205, 0.924, 17.645], [7.149, 4.29, 23.723], [8.735, 5.272, 17.949], [1.899, 4.255, 21.766], [1.604, 7.452, 19.216], [4.181, 8.38, 15.432], [3.649, 0.415, 22.235], [0.146, 7.103, 23.771], [5.4, 1.532, 21.953], [7.348, 1.488, 18.259], [2.05, 4.004, 19.659], [7.15, 1.848, 23.77], [2.032, 9.339, 19.637], [0.207, 10.352, 19.903], [0.772, 7.835, 14.107], [9.516, 7.718, 18.952], [0.149, 9.543, 23.708], [0.172, 6.54, 17.841], [7.15, 0.418, 22.236], [7.194, 0.32, 20.154], [2.161, 10.402, 17.916], [5.459, 9.63, 19.62], [1.9, 2.997, 23.345], [8.928, 3.693, 16.372], [9.045, 9.484, 14.704], [3.733, 4.44, 12.698], [6.162, 1.26, 14.604], [1.911, 3.634, 16.13], [7.155, 5.503, 13.12], [4.998, 9.793, 13.334], [5.433, 0.576, 18.178], [2.203, 4.97, 17.956], [7.372, 2.146, 16.442], [3.563, 2.211, 16.449], [3.966, 8.421, 19.039], [10.181, 1.349, 12.266], [3.959, 3.088, 19.401], [7.229, 7.097, 16.999], [1.175, 8.644, 11.887], [1.947, 7.223, 16.764], [2.047, 9.015, 15.455]]}, "notes_on_the_results": {"known_limit": "Where our DFT code holds a lanthanide's 4f shell in the core, it uses pslibrary's PAW files with an added f projector. That projector was set by agreement with VASP, so a repeat in VASP isn't wholly independent. "}, "run_times": ["melt and quench of 2 cells with the learned potential PET-MAD, 64 runs (162 atoms): 2,756 to 5,917 s each on 4 vCPUs (AMD EPYC, Intel Xeon).", "r²SCAN relaxation in our DFT code, 128 runs (162 atoms): 117 to 657 s each on 16 vCPUs (AMD EPYC, Intel Xeon).", "HSE06 single point in our DFT code, 3 runs (162 atoms): 577 to 1,061 s each on 16 vCPUs (AMD EPYC, Intel Xeon)."]}